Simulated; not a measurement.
{"formula": "Sc3Ge", "space_group": "P4_2/n", "property": "magnetic moments under pressure", "method": {"name": "r²SCAN, from cells of slightly less and more volume with the shape and atoms relaxed, at 0 K", "program": "dft", "known_error": "In our tests of r²SCAN on three strongly magnetic metals, the net moment's fall with pressure was within 12% of the measured one in two of them, but three times too small in YFe₂, and in 29 crystals whose d ln m/d ln V was 1 or more, another meta-GGA found no magnetic order in half, and typically differed by a factor of two in the rest."}, "caution": "Some of these results are doubtful; see the notes after them.", "values": {"log_moment_slope_with_log_volume": null, "hydrostatic_bulk_modulus_GPa": 76.2}, "structure": {"origin_choice": 2, "cell": {"a": 11.121, "c": 5.671}, "sites": [["Sc", "8g", 0.0355, 0.5829, 0.2299], ["Sc", "8g", 0.1107, 0.2116, 0.0292], ["Sc", "8g", 0.136, 0.6653, 0.7168], ["Ge", "8g", 0.0491, 0.2016, 0.5332]], "relaxed_in": "r²SCAN", "starting_structure": "a calculated one from the Alexandria database"}, "ground_state": {"method": "r²SCAN", "program": "dft", "energy_above_hull_meV_per_atom": 41, "magnetic_order": "ferromagnetic", "kind_of_order_is_decided_in_this_method": false}, "notes_on_the_results": {"notes": ["With 2% less and more volume (steps of 0.02 in ln V), and the shape and atoms relaxed, in the same magnetic order, the pressure changes by +1.59 and −1.46 GPa, which is a bulk modulus of 76.2 GPa. Each 1% of volume changes a by 0.31% and c by 0.37%.", "The integral of the spin density's size, which is 0.38 μB per atom, changes by −1.96% when squeezed and by +7.32% when stretched. Those make no single slope, as where the spin state changes. The squeezed side alone gives a d ln m/d ln V of 0.98 and the stretched side 3.66, and neither counts as a result.", "Its elastic constants didn't settle whether the structure is mechanically stable, and these results are for it with its symmetry kept.", "The remaining notes are on the crystal's structure and ground state.", "The magnetic order is undecided, since the lowest states are too close to rank with confidence. DFT often gives a metal weak moments that the real one lacks, so this one's may not be real."]}, "run_times": {"this_property": ["r²SCAN relaxation in a fixed cell, 5 runs (32 atoms, 160 k-points, spin-polarised): from 3.7 min to 17 min (both of those: 5 steps) on 16 vCPUs, summing to 44 min."]}}